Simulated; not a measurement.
{"property": "XPS core-level shifts at a defect", "host": "orthorhombic Si₂N₂O", "formula": "Si2N2O", "space_group": "Cmc2_1", "defect": "Sb on a site of Si", "symbol": "Sb_Si(+1)", "charge": 1, "series": ["Core-level shifts of the host's atoms around a guest on a site of Si in orthorhombic Si₂N₂O"], "method": "Every value is calculated by DFT, and not measured, in the plane-wave PAW program VASP 6.6.1. The cell has 160 sites, on a lattice from r²SCAN in our DFT code, with one mean-value k-point, a cutoff of 410 eV and the PAW files N, O, Sb_d_GW and Si_GW. The start is the lowest state of this charge in an earlier search of many sites, shapes and spins, in r²SCAN and HSE06. Its relaxation is in the meta-GGA r²SCAN, as a closed shell. That state's bonds, charges and core levels are used to choose at most three atoms, within 5.5 Å of the defect. On that structure, r²SCAN, the screened hybrid HSE06 and the GGA PBEsol give each one's binding energy as the difference of two total energies (ΔSCF), without and with a whole core hole. Its electron leaves the cell, the valence electrons relax, and the atoms and the other core electrons are held. The hole has no spin, and there is no spin–orbit coupling. Such an energy holds a constant of the PAW file, so only its shift is given, from a reference in the same supercell. Our own code aligns each cell with the perfect one by its far atoms' core levels, and takes out the potential of a charged defect's images, as Kumagai and Oba's point charges (Phys. Rev. B 89, 195205) in the crystal's calculated static permittivity. Bader charges are from critic2, with the smooth valence density summed in the whole density's basins, so they can differ from all-electron ones. The warm-ups start from neutral atoms' density, which in a charged cell draws a harmless warning from VASP's mixer (BRMIX).", "definitions": "A positive shift is to a higher binding energy. It's that between two peaks of one sample, with one Fermi level, in the limit of few defects. A defect that moves the Fermi level also moves all the peaks together, which isn't counted. A charged defect's own potential is counted, with no screening by free carriers or by a nearby defect of the other sign. The initial-state part is from the Kohn–Sham core level in the ground state, and the screening part is the rest, which is negative where the electrons screen the hole better than at the reference. The final state is the one that an SCF with a closed shell reached, and there are no satellites, widths or intensities. Few atoms lie beside a dilute defect, so a shift doesn't show that its peak could be seen. A small v is a vacancy.", "lab_check": "This method missed its lab check, whose mark was a mean miss of 25%. On 36 shifts of a host's atom with one or two known bonds changed, r²SCAN's mean miss was 0.63 eV, or 56% of the measured shifts' mean size (59% in HSE06 and 52% in PBEsol). Of the 34 that were measured at 0.3 eV or more, it gave 33 the right sign and 1 almost no shift, but it gave the smaller shift of Si–H in silicon the wrong sign. All are lines of O, C, Si, Ge or As, so no metal's line was checked, and none was measured at a lone defect in a bulk crystal. They are of the same bond at a surface, at an interface or in a film, where its strain, screening and charge differ. Our shift was too large in 13 of the 14 where our defect was charged (mostly O–H), and too small in 15 of the 22 where it was neutral. On 6 shifts between two forms of a guest, mostly in heavily doped or implanted samples, r²SCAN's mean miss was 2.55 eV (89%), with every sign right. Most of that miss is from two shifts in SiO₂ between forms of opposite charge, which it made about 2.5 times too large.", "known_error": "In our tests in r²SCAN, a cell about twice as large moved 35 shifts at 16 charged defects by a mean 0.02 eV (1.5% of their mean size) and at most 0.08, and 12 shifts at 6 neutral ones by a mean 0.04 eV (6%) and at most 0.15, at a deep defect in silicon. A cutoff of 600 eV with harder PAW files for the light elements moved 20 shifts by a mean 0.01 eV (0.7%). Like atoms' core levels in the perfect cells differ by up to 0.04 eV, and mostly by under 0.01, so a shift of under 0.1 eV means little. Searching 47 defects again, with three times the random moves, found a state that was over 0.1 eV lower at 5 of their 154 stable charges (3%), all in oxides.", "notes": ["Sb's own line isn't given, as this defect is the reference for Sb's other forms in this crystal.", "In our tests on a few gas molecules, the frozen core of this PAW file for Si made Si 2p shifts about 10% larger than all-electron ΔSCF's in PySCF with bonds to F or Cl, and about 20% with bonds to O."], "lines": [{"line": "N 1s", "atom": "N3", "which": "the N whose bonds the defect changes most, or one of several such, which is on or near a site of its own, 1.9 Å from the nearest part of the defect", "neighbours_in_r²SCAN": "2 Si at 1.73 to 1.74 Å and 1 Sb at 1.92 Å", "Bader_charge_in_r²SCAN_e": -1.98, "against": "the line of N in the perfect crystal", "shift_eV": {"r²SCAN": 1.24, "HSE06": 1.3, "PBEsol": 1.19}, "agreement_between_methods": "The three methods agree on the sign. They span 0.11 eV, or 9% of their mean size.", "parts_in_r²SCAN_eV": {"initial_state": 1.64, "screening": -0.4}, "alignment_and_images_included_in_r²SCAN_eV": 0.59, "reference_sites_in_r²SCAN": [{"neighbours": "3 Si at 1.72 to 1.73 Å", "Bader_charge_e": -2.31}]}, {"line": "O 1s", "atom": "O2", "which": "the O whose bonds the defect changes most, or one of several such, which is on or near a site of its own, 1.9 Å from the nearest part of the defect", "neighbours_in_r²SCAN": "1 Si at 1.66 Å and 1 Sb at 1.87 Å", "Bader_charge_in_r²SCAN_e": -1.4, "against": "the line of O in the perfect crystal", "shift_eV": {"r²SCAN": 0.89, "HSE06": 0.97, "PBEsol": 0.85}, "agreement_between_methods": "The three methods agree on the sign. They span 0.12 eV, or 13% of their mean size.", "parts_in_r²SCAN_eV": {"initial_state": 1.56, "screening": -0.67}, "alignment_and_images_included_in_r²SCAN_eV": 0.59, "reference_sites_in_r²SCAN": [{"neighbours": "2 Si at 1.63 Å", "Bader_charge_e": -1.64}]}, {"line": "Si 2p", "atom": "Si8", "which": "of the Si at and around the defect, the one with the largest initial-state shift, which is on or near a site of its own, 3.1 Å from the nearest part of the defect", "neighbours_in_r²SCAN": "1 O at 1.62 Å and 3 N at 1.70 to 1.74 Å", "Bader_charge_in_r²SCAN_e": 3.13, "against": "the line of Si in the perfect crystal", "shift_eV": {"r²SCAN": 0.79, "HSE06": 0.8, "PBEsol": 0.76}, "agreement_between_methods": "The three methods agree on the sign. They span 0.04 eV, or 5% of their mean size.", "parts_in_r²SCAN_eV": {"initial_state": 0.81, "screening": -0.02}, "alignment_and_images_included_in_r²SCAN_eV": 0.58, "reference_sites_in_r²SCAN": [{"neighbours": "1 O at 1.63 Å and 3 N at 1.72 to 1.73 Å", "Bader_charge_e": 3.13}]}], "structure_in_r²SCAN": {"shape": "One Sb lies on a 4-fold site of Si, with 1 O at 1.87 Å and 3 N at 1.92 to 1.94 Å.", "largest_force_eV_per_Å": 0.03, "triplet_above_the_closed_shell_at_this_structure_and_k_point_eV": 4.09, "nearest_and_most_shifted_atoms": {"columns": "atom, x, y and z (Å from the defect's middle), Bader charge (e), and initial-state shift (eV; N 1s, O 1s and Si 2p) from its own site in the perfect crystal, or for one of the defect's own atoms from its reference", "rows": ["Sb1 0.000 0.000 0.000 +2.64 –", "O2 1.750 0.537 0.395 -1.40 +1.56", "N3 -0.435 -0.205 -1.861 -1.98 +1.64", "N4 -1.145 1.298 0.839 -2.00 +1.59", "N5 -0.384 -1.713 0.817 -2.01 +1.59", "Si6 -0.050 -1.752 2.512 +3.13 +0.79", "Si7 -1.401 1.087 -2.497 +3.13 +0.75", "Si8 -0.045 -1.775 -2.500 +3.13 +0.81", "Si9 -1.406 1.074 2.533 +3.13 +0.73", "Si10 -1.420 2.798 -0.001 +3.13 +0.78", "N11 -0.965 2.533 -1.649 -2.31 +0.89", "Si12 -1.370 -2.885 -0.005 +3.13 +0.78", "N13 -0.431 -0.196 3.178 -2.31 +0.86", "Si14 3.263 -0.031 0.031 +3.12 +0.62", "O15 1.517 -2.001 -2.130 -1.64 +0.79", "N16 -0.973 -2.968 -1.676 -2.31 +0.77"]}, "primitive_cell_Å": ["0.0000 0.0000 4.8559", "4.4423 2.7505 0.0000", "-4.4423 2.7505 0.0000"], "supercell_matrix": [[-2, 2, 1], [-2, -2, -1], [0, -2, 1]], "nearest_image_Å": 13.5}, "run_times": ["r²SCAN relaxation in VASP, with core levels and a triplet's single point (160 atoms): 928 s on 16 vCPUs (AMD EPYC).", "r²SCAN relaxation of the perfect cell in VASP, with core levels (160 atoms): 292 s on 16 vCPUs (AMD EPYC).", "r²SCAN single point in VASP, and its Bader charges in critic2, 2 runs (160 atoms): 306 to 393 s each on 16 vCPUs (AMD EPYC).", "r²SCAN single points without a core hole and with each, in VASP, from a semilocal warm-up, 4 runs (160 atoms): 330 to 745 s each on 16 vCPUs (AMD EPYC).", "HSE06 single point without a core hole, in VASP, from a semilocal warm-up, 2 runs (160 atoms): 838 to 1,491 s each on 16 vCPUs (AMD EPYC, Intel Xeon).", "HSE06 single point with a core hole, in VASP, from a semilocal warm-up, 6 runs (160 atoms): 564 to 1,445 s each on 16 vCPUs (AMD EPYC, Intel Xeon).", "PBEsol single points without a core hole and with each, in VASP, from a semilocal warm-up, 4 runs (160 atoms): 149 to 330 s each on 16 vCPUs (AMD EPYC).", "PBEsol single point without a core hole, in VASP, from a semilocal warm-up (160 atoms): 70 s on 16 vCPUs (AMD EPYC)."]}